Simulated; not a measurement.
{"formula": "Na2Sc2USe6", "space_group": "C2/m", "property": "effective masses", "method": {"name": "r²SCAN+rVV10 without spin–orbit coupling or phonons, as the bare bands' conductivity masses, averaged over each edge's carriers at 300 K", "program": "The DFT code and BoltzTraP2 26.3.1"}, "notes": ["A carrier's mass is the harmonic mean over directions.", "The distance to the next band is the least at one k-point, among the states within 0.1 eV of the edge.", "The masses are averaged over magnetic domains.", "The moments are held in their order, which a real crystal may have lost at 300 K. Another order, even of nearly the same energy, can halve or double a heavy mass.", "In reality an actinide's 5f bands are much changed by spin–orbit coupling and by correlation, which are left out, so the figures for any edge that is made of them are only a rough guide.", "The remaining notes are on the crystal's structure and ground state.", "A partly filled 5f shell has several states in r²SCAN, and a calculation can end in one that is up to 0.1 eV per atom above the lowest, with another gap and another ranking of the magnetic orders.", "The ground state's moments on uranium are the spins alone, without the orbital moments that spin–orbit coupling brings. The real moments on uranium, and their order, may be quite different, or they may vanish.", "r²SCAN puts the filled 5f levels of uranium too high and the empty ones too low, so the real gap may be much wider than r²SCAN's.", "r²SCAN+rVV10 can choose the wrong magnetic order, or give one to a crystal that really has none."], "caution": "Some of these results are doubtful; see the notes after them.", "values": {"electron_mass_mₑ": 12, "electron_masses_by_direction_mₑ": {"at 4° from a": 7.1, "along b": 11, "at 4° from the normal to the ab plane": 36}, "electron_density_of_states_mass_mₑ": 9.7, "effective_density_of_conduction_states_at_300_K_per_cm3": 7.6e+20, "distance_to_the_next_conduction_band_of_its_spin_eV": 0.13, "hole_mass_mₑ": 5.1, "hole_masses_by_direction_mₑ": {"along b": 3.2, "along a": 4.1, "normal to the ab plane": 39}, "hole_density_of_states_mass_mₑ": 4.3, "effective_density_of_valence_states_at_300_K_per_cm3": 2.2e+20, "distance_to_the_next_valence_band_of_its_spin_eV": 0.01}, "structure": {"cell": {"a": 6.849, "b": 11.983, "c": 7.226, "beta": 108.3}, "sites": [["Na", "4g", 0, 0.1644, 0], ["Sc", "4h", 0, 0.3327, 0.5], ["U", "2c", 0, 0, 0.5], ["Se", "4i", 0.2718, 0, 0.2763], ["Se", "8j", 0.2447, 0.1727, 0.7234]], "relaxed_in": "r²SCAN+rVV10", "starting_structure": "a calculated one from the Alexandria database"}, "ground_state": {"method": "r²SCAN+rVV10", "program": "dft", "energy_above_hull_meV_per_atom": 22, "magnetic_order": "antiferromagnetic", "kind_of_order_is_decided_in_this_method": false}, "notes_on_the_results": {"notes": ["The gap of these bands, 0.81 eV, is well under HSE06's, 2.30, so their edges may be other states than the real ones, or have other shapes.", "The magnetic cell is twice as large as the crystal's primitive cell. That folds the bands, so the next band can be the same one, brought from another wavevector.", "The remaining notes are on the crystal's structure and ground state.", "The magnetic order is undecided, since the lowest states are too close to rank with confidence.", "The gap depends on the order: in r²SCAN+rVV10 and on the same k-points, another state, with a net moment of 2.0 μB per formula unit, has a gap that is 0.16 eV narrower.", "In its magnetic order, a distortion strains the crystal by up to 0.3%, which is averaged out in the structure that is given."], "on_the_method": {"known_error": "We have no test on magnets or on bands as narrow as its electrons' and holes', whose masses depend strongly on the functional, and whose real carriers often hop as small polarons."}}, "run_times": {"this_property": ["r²SCAN+rVV10 single point with band energies, 6 runs (22 atoms, 80 k-points, spin-polarised): from 26 s (bands at 1 k-point) to 3.9 min (bands at 320 k-points) on 16 vCPUs, summing to 12 min.", "BoltzTraP2, band interpolation and Boltzmann transport (22 atoms, 12 bands, 367 irreducible k-points): 5 s on 4 vCPUs (AMD EPYC).", "Together these used 3.3 vCPU-hours."]}}